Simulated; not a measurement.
{"formula": "Sr4N2Se", "space_group": "Cmcm", "property": "band gap under pressure", "method": {"name": "r²SCAN, from cells of slightly less and more volume with the shape and atoms relaxed, at 0 K", "program": "dft", "known_error": "In our tests of r²SCAN on nine mostly stiff crystals without moments, the gap's dE/d ln V was on average 1.0 eV from the measured one and its dE/dP 7 meV per GPa, though a soft crystal's error per GPa can be many times that."}, "values": {"gap_slope_with_pressure_meV_per_GPa": 19.7, "gap_slope_with_log_volume_eV": -1.06, "least_direct_gap_slope_with_log_volume_eV": -1.64, "hydrostatic_bulk_modulus_GPa": 53.7}, "structure": {"cell": {"a": 3.987, "b": 13.074, "c": 12.946}, "sites": [["Sr", "4a", 0, 0, 0], ["Sr", "4c", 0, 0.4362, 0.25], ["Sr", "8f", 0, 0.2652, 0.6028], ["N", "8f", 0, 0.3616, 0.0676], ["Se", "4c", 0, 0.1082, 0.25]], "relaxed_in": "r²SCAN", "starting_structure": "a calculated one from the Alexandria database"}, "ground_state": {"method": "r²SCAN", "program": "dft", "energy_above_hull_meV_per_atom": 29, "band_gap_eV": 0.74, "magnetic_order": "none"}, "notes_on_the_results": {"notes": ["With 2% less and more volume (steps of 0.02 in ln V), and the shape and atoms relaxed, the pressure changes by +1.12 and −1.03 GPa, which is a bulk modulus of 53.7 GPa. Each 1% of volume changes a by 0.33%, b by 0.33% and c by 0.34%.", "The r²SCAN gap changes by +21 meV when squeezed and by −21 meV when stretched, so dE/d ln V is −1.06 eV and dE/dP is 19.7 meV per GPa.", "The least direct gap changes by +33 meV when squeezed and by −33 meV when stretched, so its dE/d ln V is −1.64 eV and its dE/dP is 30.5 meV per GPa.", "The remaining notes are on the crystal's structure and ground state.", "At its size, the gap in r²SCAN is typically 20 to 40% too narrow, by our tests, and can be under half the real one."]}, "run_times": {"this_property": ["r²SCAN relaxation in a fixed cell, 6 runs (14 atoms, 180 k-points): from 13 s (2 steps) to 17 s (3 steps) on 16 vCPUs (AMD EPYC), summing to 92 s.", "r²SCAN single point with band energies, 2 runs (14 atoms, 80 k-points, bands at 31 k-points): 28 s each on 4 vCPUs (AMD EPYC).", "r²SCAN single point with band energies (14 atoms, 80 k-points, bands at 31 k-points): 8 s on 16 vCPUs (AMD EPYC).", "Together these used 30 vCPU-minutes."]}}